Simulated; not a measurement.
{"formula": "C8H20I4N2Pb", "space_group": "P2_1/c", "property": "electric field gradients and quadrupole couplings", "method": {"name": "r²SCAN+rVV10", "program": "dft", "known_error": "In our tests on 74 crystals, 83 quadrupole couplings of various elements lay typically 10% from the measured ones, and within 25% four times in five, though small ones can be far off."}, "notes": ["The gradients are for atoms at rest. Vzz is the tensor's principal value of largest size. A coupling is the size of eQVzz/h, for the isotope's tabulated quadrupole moment Q (Stone, IAEA, INDC(NDS)-0833, 2021). A site's number counts its element's sites in the structure's order.", "Spin–orbit coupling is left out, which can move the gradients at and beside Pb and I. In our tests it moved some heavy elements' by next to nothing, and Bi's in Bi₂Se₃ by over half.", "We haven't compared a gradient at Pb with measurement, so the known error doesn't cover it.", "Our tests had no ²H, and no ¹⁴N in a molecule. Where water or a CH₃, NH₃ or NH₄ group turns, a measured coupling is an average, and can be far smaller.", "The remaining notes are on the crystal's structure and ground state.", "Without spin–orbit coupling, the gap in r²SCAN+rVV10 of a halide of Tl or Pb is typically about 10% too narrow.", "With spin–orbit coupling a gap in r²SCAN+rVV10 is usually too narrow, so it needn't be nearer the real one than the gap without."], "caution": "Some of these results are doubtful; see the notes after them.", "structure": {"cell": {"a": 13.156, "b": 8.268, "c": 9.03, "beta": 107.05}, "sites": [["N", "4e", 0.2049, 0.0106, 0.6777], ["H", "4e", 0.1361, 0.5293, 0.099], ["H", "4e", 0.1944, 0.0136, 0.7866], ["H", "4e", 0.2174, 0.1289, 0.6492], ["H", "4e", 0.2734, 0.719, 0.1903], ["H", "4e", 0.3169, 0.6607, 0.9454], ["H", "4e", 0.33, 0.0482, 0.493], ["H", "4e", 0.4088, 0.0817, 0.8106], ["H", "4e", 0.4312, 0.6121, 0.3991], ["H", "4e", 0.4804, 0.7193, 0.1681], ["H", "4e", 0.4818, 0.0173, 0.3556], ["Pb", "2a", 0, 0, 0], ["C", "4e", 0.2965, 0.5944, 0.1766], ["C", "4e", 0.3426, 0.5744, 0.0401], ["C", "4e", 0.4049, 0.5484, 0.2887], ["C", "4e", 0.4541, 0.5936, 0.1583], ["I", "4e", 0.0495, 0.6854, 0.8264], ["I", "4e", 0.2502, 0.0799, 0.0826]], "relaxed_in": "r²SCAN+rVV10", "starting_structure": "a measured one from the Crystallography Open Database"}, "values": {"sites": {"N": {"Vzz_1e21_V_per_m2": 1.1, "asymmetry": 0.47, "isotope": "14N", "quadrupole_coupling_size_MHz": 0.543, "highest_NQR_line_MHz": 0.471}, "H1": {"Vzz_1e21_V_per_m2": 3.04, "asymmetry": 0.02, "isotope": "2H", "quadrupole_coupling_size_MHz": 0.21, "highest_NQR_line_MHz": 0.159}, "H2": {"Vzz_1e21_V_per_m2": 2.87, "asymmetry": 0.02, "isotope": "2H", "quadrupole_coupling_size_MHz": 0.198, "highest_NQR_line_MHz": 0.15}, "H3": {"Vzz_1e21_V_per_m2": 2.73, "asymmetry": 0.02, "isotope": "2H", "quadrupole_coupling_size_MHz": 0.189, "highest_NQR_line_MHz": 0.143}, "H4": {"Vzz_1e21_V_per_m2": 2.62, "asymmetry": 0.09, "isotope": "2H", "quadrupole_coupling_size_MHz": 0.181, "highest_NQR_line_MHz": 0.14}, "H5": {"Vzz_1e21_V_per_m2": 2.84, "asymmetry": 0.01, "isotope": "2H", "quadrupole_coupling_size_MHz": 0.196, "highest_NQR_line_MHz": 0.148}, "H6": {"Vzz_1e21_V_per_m2": 2.72, "asymmetry": 0.02, "isotope": "2H", "quadrupole_coupling_size_MHz": 0.188, "highest_NQR_line_MHz": 0.142}, "H7": {"Vzz_1e21_V_per_m2": 2.76, "asymmetry": 0.02, "isotope": "2H", "quadrupole_coupling_size_MHz": 0.191, "highest_NQR_line_MHz": 0.144}, "H8": {"Vzz_1e21_V_per_m2": 2.82, "asymmetry": 0.01, "isotope": "2H", "quadrupole_coupling_size_MHz": 0.195, "highest_NQR_line_MHz": 0.147}, "H9": {"Vzz_1e21_V_per_m2": 2.82, "asymmetry": 0.01, "isotope": "2H", "quadrupole_coupling_size_MHz": 0.195, "highest_NQR_line_MHz": 0.147}, "H10": {"Vzz_1e21_V_per_m2": 2.83, "asymmetry": 0.01, "isotope": "2H", "quadrupole_coupling_size_MHz": 0.196, "highest_NQR_line_MHz": 0.147}, "Pb": {"Vzz_1e21_V_per_m2": -8.74, "asymmetry": 0.58}, "C1": {"Vzz_1e21_V_per_m2": 3.97, "asymmetry": 0.15}, "C2": {"Vzz_1e21_V_per_m2": -0.9, "asymmetry": 0.98}, "C3": {"Vzz_1e21_V_per_m2": -0.79, "asymmetry": 0.98}, "C4": {"Vzz_1e21_V_per_m2": -0.86, "asymmetry": 0.52}, "I1": {"Vzz_1e21_V_per_m2": 27.7, "asymmetry": 0.34, "Vzz_axis": "at 71° to the line to its nearest atom, an H", "isotope": "127I", "quadrupole_coupling_size_MHz": 461, "highest_NQR_line_MHz": 135}, "I2": {"Vzz_1e21_V_per_m2": 15.5, "asymmetry": 0.54, "Vzz_axis": "at 86° to the line to its nearest atom, an H", "isotope": "127I", "quadrupole_coupling_size_MHz": 257, "highest_NQR_line_MHz": 73.5}}}, "ground_state": {"method": "r²SCAN+rVV10", "program": "dft", "energy_above_hull_meV_per_atom": 108, "magnetic_order": "none"}, "notes_on_the_results": {"notes": ["By Löwdin's projections, I1's p orbital along the axis of Vzz holds 1.64 electrons, and the two across it 1.91 each on average; I2's p orbital along the axis of Vzz holds 1.75 electrons, and the two across it 1.90 each on average. These counts move charge from anions to cations, so they compare only between sites with like neighbours, and to about 0.03 electron. In our tests such counts followed large changes of a gradient, but not always those of about 10%.", "Where the asymmetry is near 1, Vzz's sign and axis say little.", "The remaining notes are on the crystal's structure and ground state.", "The ground state's band edges weren't searched for again with spin–orbit coupling, so its gap with that may be too wide."]}, "run_times": {"this_property": ["r²SCAN+rVV10 single point with electric field gradients (70 atoms, 48 k-points): 26 s on 16 vCPUs (Intel Xeon).", "r²SCAN+rVV10 single point (70 atoms, 48 k-points): 77 s on 16 vCPUs (Intel Xeon).", "Together these used 27 vCPU-minutes."]}}